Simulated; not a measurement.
{"formula": "Ba2SbAs2", "space_group": "P4/mbm", "property": "optical response and colour of a metal", "method": {"name": "r²SCAN+rVV10", "program": "dft", "known_error": "In our tests on 21 metals, its reflectance near 633 nm missed the measured one by 4 percentage points in the median, but by 19 to 28 in copper, TiN and AuAl₂, and in an earlier test by 38 in VN."}, "notes": ["The spectrum is that of independent particles, without local fields or spin–orbit coupling. The free electrons' damping isn't calculated, but taken as 0.1 eV. The transitions between bands are smeared by 0.1 eV, and their lifetimes, which would smooth peaks and dips, are left out.", "A reflectance is a flat surface's at normal incidence, and the colour is that of its mirror reflection in daylight. They and ε are means over polarisations. The film is free-standing and has that mean ε, and the sunlight is AM1.5G. The sphere is far smaller than the wavelength, and a value for a range is a mean over photon energy. The dip is the lowest clear local minimum from 390 to 750 nm, and its place is only rough.", "The lowest plasmon is taken as the first energy at which ε₁ rises through zero with an ε₂ under 2, or under 5 if that zero is sharp. The strongest peak of energy loss can lie far higher. Over 8 eV ε₁ often grazes zero, so the plasmon can be many eV wide, and another zero could have counted. Its energy hasn't been tested against measurement."], "values": {"unscreened_plasma_energy_of_free_electrons_eV": 2.55, "least_unscreened_plasma_energy_over_polarisations_eV": 2.22, "polarisation_of_plasmon_and_onset": "across c", "lowest_plasmon_eV": 11.36, "interband_onset_eV": null, "reflectance_percent": {"450 nm": 43, "550 nm": 44, "633 nm": 40, "650 nm": 40}, "permittivity_at_633_nm": {"ε1": 4.2, "ε2": 11}, "dip_in_reflectance": {"wavelength_nm": 410, "reflectance_percent": 35}, "interband_ε2": {"0.5 eV": 20, "0.75 eV": 21, "1 eV": 29, "1.25 eV": 18, "1.5 eV": 15, "2 eV": 11, "3 eV": 8.4, "5 eV": 6.3}, "colour_CIELAB": {"L*": 72, "a*": -5, "b*": 1, "C*": 5}, "sunlight_absorbed_by_an_opaque_piece_percent": 55, "daylight_through_a_10_nm_film_percent": 34, "width_of_hyperbolic_range_eV": 0.0, "absorption_of_a_small_sphere_in_water_um2_per_um3": {"400 to 700 nm": 17, "700 to 1350 nm": 5.5}, "mean_interband_ε2_from_800_to_2500_nm": 21}, "structure": {"cell": {"a": 8.007, "c": 4.793}, "sites": [["Ba", "4g", 0.1837, 0.6837, 0], ["Sb", "2b", 0, 0, 0.5], ["As", "4h", 0.3897, 0.8897, 0.5]], "relaxed_in": "r²SCAN+rVV10", "starting_structure": "a calculated one from the Alexandria database"}, "ground_state": {"method": "r²SCAN+rVV10", "program": "dft", "energy_above_hull_meV_per_atom": 87, "magnetic_order": "none"}, "notes_on_the_results": {"notes": ["The free electrons' plasma energy is 2.55 eV (2.7 across c and 2.2 along c). The plasmon is given for light polarised across c, where the crystal conducts best. That polarisation's ε₁ first rises through zero at 0.55 eV, but with an ε₂ of 31 that is too damped to count as a plasmon. The lowest zero that is sharp, or has little loss, is the plasmon at 11.36 eV. By axis, the lowest plasmons are: none under 8 eV (a zero at 0.55 eV is too damped) across c and 0.67 eV along c.", "Up to 8 eV, the mean ε₂ of the transitions between bands has local peaks of 29 at 1.0 eV, 14 at 2.4 eV, 11 at 3.6 eV and 5.4 at 6.4 eV. For light polarised across c, the ε₂ of the transitions between bands is already over 1 at 0.3 eV, the lowest energy that is looked at, so no onset is given. A clear window, in which it stays under 1 just above the plasmon, is looked for only where the plasmon lies under 5 eV.", "At 633 nm, by axis, ε is 1.6 + 15i across c and 9.4 + 3.4i along c. Depending on the polarisation, it reflects 47% across c and 28% along c, a contrast of 19 points.", "Between 0.5 and 5 eV, a small sphere of it in water absorbs with its most prominent peak at 2.80 eV, where its cross-section for each volume is 29 μm² per μm³ and ε is −1.4 + 8.1i for the polarisation that absorbs most. By 5 eV that cross-section has risen further, to 82. The sphere's plasmon needs ε₁ near −3.5 and a small ε₂.", "From 3.67 eV to 6.63 eV, ε₁ is negative for one polarisation and positive for another, and that is the widest of several such stretches. But to count as hyperbolic it has to be larger in size than ε₂ in both, and no such range is 0.05 eV wide. Within that stretch it comes nearest at 4.40 eV, where ε is −4.9 + 9.2i across c and 4.7 + 8.6i along c."]}, "run_times": {"this_property": ["r²SCAN+rVV10 single point with independent-particle optics (10 atoms, 192 k-points, 96-point k-mesh for the optics, 169 bands, k·p interpolation between the k-points): 2.3 min on 4 vCPUs (Intel Xeon)."]}}